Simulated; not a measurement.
{"formula": "LiPb2YTe4", "space_group": "P2/m", "property": "orbital make-up of the electronic states", "method": {"name": "r²SCAN+rVV10, with Löwdin's projections of the states", "program": "our DFT code", "known_error": "In our tests on 61 crystals, our DFT code and VASP agreed within 0.05 eV on a centre and 1 point on a share nine times in ten, but another choice of orbitals often changes a share by 10 to 60% of itself, and typically moves a centre by 0.1 eV, or by 0.3 for an early metal's d and 0.7 for a metal's p."}, "notes": ["Our DFT code projects the states on free atoms' orbitals, made orthogonal by Löwdin's method, and our own script averages over energy, so counts and shares are approximate.", "A shell's centre is the mean energy of the middle 80% of its filled states, over all its element's atoms, and its marks are the means around their 10% and 90% points. Its count includes its share of the bonds, so a formally empty shell has one too.", "Energies are from the valence-band top, and states are counted down to −17 eV. A shell may have gaps between its marks, so its centre is a mean and needn't be a level. Weight in a distant band can pull a mark far out, and the centre too.", "The shares of the highest filled and the lowest empty state are means over any states that are degenerate with them. Those within 0.3 eV can differ, since a flatter band nearby can outweigh that state.", "The rest of the states lies in shells that aren't named, such as most elements' outer s, or in no orbital, as between the atoms. Most metals' empty p shells aren't projected on, so their neighbours' counts and shares take in part of that weight.", "The d shell of Y is wide enough to take in part of the neighbours' states, so its weight in the filled states can be too high.", "These states are calculated without spin–orbit coupling, which would split Pb 6p and Te 5p, and could mix or swap the make-up of the band edges.", "The remaining notes are on the crystal's structure and ground state.", "The ground state's two gaps alone don't show whether spin–orbit coupling has inverted the bands.", "Without spin–orbit coupling, the gap in r²SCAN+rVV10 of a compound of Pb, Bi or Po can be far wider than the real one, as it is in PbTe and Bi₂Te₃.", "With spin–orbit coupling a gap in r²SCAN+rVV10 is usually too narrow, unless the bands are inverted, so it needn't be nearer the real one than the gap without."], "structure": {"cell": {"a": 7.653, "b": 4.457, "c": 7.788, "beta": 108.83}, "sites": [["Li", "1a", 0, 0, 0], ["Pb", "1f", 0, 0.5, 0.5], ["Pb", "1g", 0.5, 0, 0.5], ["Y", "1e", 0.5, 0.5, 0], ["Te", "2m", 0.253, 0, 0.7679], ["Te", "2n", 0.2439, 0.5, 0.2309]], "relaxed_in": "r²SCAN+rVV10", "starting_structure": "a calculated one from the Alexandria database"}, "values": {"filled_shells": {"Pb 6s": {"electrons_per_atom": 2.0, "centre_eV": -7.86, "lower_mark_eV": -10.6, "upper_mark_eV": -2.0}, "Pb 6p": {"electrons_per_atom": 1.7, "centre_eV": null, "lower_mark_eV": null, "upper_mark_eV": -1.8}, "Y 4d": {"electrons_per_atom": 1.8, "centre_eV": null, "lower_mark_eV": null, "upper_mark_eV": -1.3}, "Te 5s": {"electrons_per_atom": 1.7, "centre_eV": -11.04, "lower_mark_eV": -11.9, "upper_mark_eV": -8.8}, "Te 5p": {"electrons_per_atom": 4.6, "centre_eV": -2.43, "lower_mark_eV": -4.4, "upper_mark_eV": -1.0}}, "shares_within_0.3_eV_of_the_valence_band_top_percent": {"Te 5p": 74, "Pb 6s": 16, "Pb 6p": 4, "Y 4d": 3, "Te 5s": 1, "the rest": 2}, "shares_within_0.3_eV_of_the_conduction_band_bottom_percent": {"Y 4d": 73, "Te 5p": 8, "Pb 6p": 6, "Te 5s": 2, "the rest": 11}, "shares_of_the_highest_filled_state_percent": {"Te 5p": 79, "Pb 6s": 18, "the rest": 3}, "shares_of_the_lowest_empty_state_percent": {"Y 4d": 81, "Te 5p": 5, "Te 5s": 1, "the rest": 13}}, "ground_state": {"method": "r²SCAN+rVV10", "program": "our DFT code", "energy_above_hull_meV_per_atom": 46, "magnetic_order": "none"}, "notes_on_the_results": {"notes": ["Part of Pb 6p lies far down, among the s bands, which pull its lower mark down to −10.8 eV, and can pull its centre too, which comes out at −3.97 eV, so neither is given as a value.", "Part of Y 4d lies far down, among the s bands, which pull its lower mark down to −9.7 eV, and can pull its centre too, which comes out at −3.20 eV, so neither is given as a value."]}, "run_times": {"this_property": ["Our DFT code, r²SCAN+rVV10 single point with density of states (8 atoms, 96 k-points, 832-point k-mesh for the density of states): 27 s on 16 vCPUs (Intel Xeon)."]}}